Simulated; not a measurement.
{"formula": "WS2", "space_group": "P6_3/mmc", "property": "a dopant's or impurity's charge states, levels and formation energy", "of": {"defect": "B on W's site"}, "series": ["Guests on W's site in WS2 (P6_3/mmc)", "B on W's site in different crystals"], "results": {"r²SCAN+rVV10": {"method": {"name": "r²SCAN+rVV10 supercell at one k-point, searched from several starting structures in PBEsol, corrected for its size, and set against HSE06's band edges, with the energies of the states that are stable or nearly so from a larger supercell of 114 atoms at four k-points", "program": "VASP 6.6.1 for the supercells and the alignment of the band edges, and our DFT code for the host's permittivities, gap in HSE06 and competing phases, with our own scripts for the search, the relaxations and the size correction", "known_error": "As it's run here, 23 levels of single acceptors were 0.20 eV from measured ones on average, or 48% of their mean depth, and mostly too deep. It gave no value for 1 more, which may be the harder ones. The tests of the method as it's run here weren't blind: the calculation, and our rules for which values count, were refined after results on those cases had been seen, though nothing was fitted to them. With earlier builds and no larger supercell, a blind test missed our pass mark on 15 acceptors, whose depths were 0.20 eV from measured ones on average (75% of the mean depth), and mostly too large. Formation energies were checked only for 8 interstitial 3d metals in Si, and were 0.43 eV (16%) from measured ones on average, and mostly too low.", "formation_energies": "They are VASP's, all raised by 0.03 eV, which is our DFT code's difference from it on single points at a charge of −1, each with its own elements. That is because VASP's PAW files here are lighter."}, "values": {"host_band_gap_in_HSE06_eV": 1.58, "stable_charges": [0, -1, -2, -3], "transition_levels": [{"charges": "0/-1", "above_valence_band_eV": 0.4, "below_conduction_band_eV": 1.18}, {"charges": "-1/-2", "above_valence_band_eV": 0.98, "below_conduction_band_eV": 0.6}, {"charges": "-2/-3", "above_valence_band_eV": 1.51, "below_conduction_band_eV": 0.07}], "formation_energy_with_fermi_level_at_valence_band_top_eV": {"+1": 4.07, "0": 4.0, "-1": 4.4, "-2": 5.38, "-3": 6.9}, "formation_energy_with_fermi_level_in_mid_gap_eV": 3.61, "growth_for_these_energies": {"favours_the_defect": "most", "chemical_potentials_from_elements_at_0_K_eV": {"B": -0.75, "W": -2.15}, "in_equilibrium_with": ["solid BS₂"]}, "unpaired_electrons": {"0": 1, "-1": null, "-2": 1, "-3": 0}, "capture_of_a_carrier": {"check_of_the_relaxation_energy": {"method": "r²SCAN+rVV10 in VASP, on its own structures, corrected for each cell's size", "in_the_first_supercell_at_one_k_point_eV": 0.04, "in_114_atoms_with_four_k_points_eV": 0.06}, "charge_before": 0, "captures": "electron", "zero_phonon_line_eV": 1.18, "relaxation_energy_eV": 0.04, "mean_phonon_energy_meV": null, "huang_rhys_factor": null, "classical_barrier_to_nonradiative_capture_eV": null, "emission_peak_if_radiative_eV": 1.14, "emission_width_at_300_K_eV": 0.11}}, "bader_charges": {"method": "Bader's partition of r²SCAN+rVV10's density in our DFT code, on VASP's structures and spins, in units of e. They are usually much smaller than formal charges.", "by_the_cell's_charge": {"0": {"guest": 1.58, "atom_that_it_replaces": 1.46, "nearest_neighbours": [{"element": "S", "count": 4, "mean_charge": -0.86, "in_the_perfect_crystal": -0.73}]}, "−1": {"guest": 1.61, "atom_that_it_replaces": 1.46, "nearest_neighbours": [{"element": "S", "count": 4, "mean_charge": -0.89, "in_the_perfect_crystal": -0.73}]}, "−2": {"guest": 1.59, "atom_that_it_replaces": 1.46, "nearest_neighbours": [{"element": "S", "count": 4, "mean_charge": -0.91, "in_the_perfect_crystal": -0.73}]}, "−3": {"guest": 1.57, "atom_that_it_replaces": 1.46, "nearest_neighbours": [{"element": "S", "count": 4, "mean_charge": -0.93, "in_the_perfect_crystal": -0.73}]}}}, "second_code": {"method": "Our DFT code repeated the stable states in r²SCAN+rVV10 as single points on VASP's structures and spins, with its own PAW files and its own energies of the elements. It then searched each for a lower electronic state, with the spin free and the atoms held. The structures, the band edges, any change in a larger supercell and any hydrogen-like estimate are taken from the first calculation, so those aren't checked.", "levels_above_valence_band": {"(0/−1)": {"VASP_eV": 0.4, "dft_eV": 0.39, "difference_as_percent_of_the_gap": -0.4}, "(−1/−2)": {"VASP_eV": 0.98, "dft_eV": 0.97, "difference_as_percent_of_the_gap": -0.9}, "(−2/−3)": {"VASP_eV": 1.51, "dft_eV": 1.5, "difference_as_percent_of_the_gap": -0.9}}, "formation_energy_from_the_elements_in_mid_gap": {"VASP_eV": 4.98, "dft_eV": 5.01, "difference_as_percent": 0.6}, "search_by_charge": {"0": "It found no state more than 0.05 eV lower.", "−1": "It found no state more than 0.05 eV lower.", "−2": "It found no state more than 0.05 eV lower.", "−3": "It found no state more than 0.05 eV lower."}}, "g0w0": {"method": "Our DFT code ran G₀W₀ from r²SCAN, without spin–orbit coupling, on the host's own cell, with a k-mesh of 5×5×2, and on the defect's closed shells, with the supercell's 54 sites and one k-point. A closed shell's quasiparticle gives the level with the atoms held, and our own code corrects that for the cell's size, taking its charge as a point. It also adds the change that treating the layers as dielectric slabs makes to r²SCAN+rVV10's level in that cell. VASP's energy of the relaxation that follows is added where an electron leaves, and subtracted where one arrives. A level that takes several electrons at once is the mean of its steps. These levels weren't converged in the cell's size or checked against measurements, and a d or f level can depend strongly on the functional from which G₀W₀ starts.", "host's_gap_eV": 1.58, "levels": {"(0/−1)": {"r²SCAN+rVV10's_level_as_percent_of_HSE06's_gap": 25, "G₀W₀'s_level_above_its_valence_band_eV": 0.44, "as_percent_of_its_gap": 28, "steps": [{"from_charge": -1, "to_charge": 0, "G₀W₀'s_level_with_the_atoms_held_eV": 0.45, "r²SCAN+rVV10's_relaxation_energy_eV": 0.04, "change_in_a_larger_supercell_eV": -0.06}]}, "(−1/−2)": {"r²SCAN+rVV10's_level_as_percent_of_HSE06's_gap": 62, "G₀W₀'s_level_above_its_valence_band_eV": 0.98, "as_percent_of_its_gap": 62, "steps": [{"from_charge": -1, "to_charge": -2, "G₀W₀'s_level_with_the_atoms_held_eV": 1.13, "r²SCAN+rVV10's_relaxation_energy_eV": 0.09, "change_in_a_larger_supercell_eV": -0.06}]}, "(−2/−3)": {"r²SCAN+rVV10's_level_as_percent_of_HSE06's_gap": 96, "doubt": "Our DFT code warned of this quasiparticle, or it mixes several of r²SCAN's orbitals.", "G₀W₀'s_level_above_its_valence_band_eV": 1.71, "as_percent_of_its_gap": 108, "steps": [{"from_charge": -3, "to_charge": -2, "G₀W₀'s_level_with_the_atoms_held_eV": 1.73, "r²SCAN+rVV10's_relaxation_energy_eV": 0.07, "change_in_a_larger_supercell_eV": -0.09}]}}}}, "HSE06": {"method": {"name": "HSE06 supercell at one k-point, with the atoms relaxed from where r²SCAN+rVV10 left them after a search in PBEsol, and corrected for its size, with r²SCAN+rVV10's changes of energy in a larger supercell of 114 atoms at four k-points", "program": "Our DFT code, after the semilocal runs in VASP 6.6.1, with our own scripts for the search, the relaxations and the size correction", "known_error": "As it's run here, 22 levels of single acceptors were 0.12 eV from measured ones on average, or 29% of their mean depth. It gave no value for 2 more, which may be the harder ones. The tests of the method as it's run here weren't blind: the calculation, and our rules for which values count, were refined after results on those cases had been seen, though nothing was fitted to them."}, "values": {"host_band_gap_eV": 1.59, "stable_charges": [0, -1, -2, -3], "transition_levels": [{"charges": "0/-1", "above_valence_band_eV": 0.25, "below_conduction_band_eV": 1.34}, {"charges": "-1/-2", "above_valence_band_eV": 0.86, "below_conduction_band_eV": 0.73}, {"charges": "-2/-3", "above_valence_band_eV": 1.4, "below_conduction_band_eV": 0.19}], "capture_of_a_carrier": {"check_of_the_relaxation_energy": {"method": "r²SCAN+rVV10 in VASP, on its own structures, corrected for each cell's size", "in_the_first_supercell_at_one_k_point_eV": 0.04, "in_114_atoms_with_four_k_points_eV": 0.06}, "charge_before": 0, "captures": "electron", "zero_phonon_line_eV": 1.34, "relaxation_energy_eV": 0.06, "mean_phonon_energy_meV": null, "huang_rhys_factor": null, "classical_barrier_to_nonradiative_capture_eV": null, "emission_peak_if_radiative_eV": 1.28, "emission_width_at_300_K_eV": 0.13}}}, "DD-RSH-CAM": {"method": {"name": "DD-RSH-CAM supercell at one k-point, with the atoms relaxed from where r²SCAN+rVV10 left them after a search in PBEsol, and corrected for its size, with r²SCAN+rVV10's changes of energy in a larger supercell of 114 atoms at four k-points", "program": "Our DFT code, after the semilocal runs in VASP 6.6.1, with our own scripts for the search, the relaxations and the size correction", "known_error": "As it's run here, 20 levels of single acceptors were 0.53 eV from measured ones on average, or 122% of their mean depth, and mostly too deep. We count that as a miss. It gave no value for 4 more, which may be the harder ones. The tests of the method as it's run here weren't blind: the calculation, and our rules for which values count, were refined after results on those cases had been seen, though nothing was fitted to them."}, "values": {"host_band_gap_eV": 1.62, "stable_charges": [0, -1, -2, -3], "transition_levels": [{"charges": "0/-1", "above_valence_band_eV": 0.32, "below_conduction_band_eV": 1.3}, {"charges": "-1/-2", "above_valence_band_eV": 0.91, "below_conduction_band_eV": 0.71}, {"charges": "-2/-3", "above_valence_band_eV": 1.44, "below_conduction_band_eV": 0.18}], "capture_of_a_carrier": {"check_of_the_relaxation_energy": {"method": "r²SCAN+rVV10 in VASP, on its own structures, corrected for each cell's size", "in_the_first_supercell_at_one_k_point_eV": 0.04, "in_114_atoms_with_four_k_points_eV": 0.06}, "charge_before": 0, "captures": "electron", "zero_phonon_line_eV": 1.3, "relaxation_energy_eV": 0.05, "mean_phonon_energy_meV": null, "huang_rhys_factor": null, "classical_barrier_to_nonradiative_capture_eV": null, "emission_peak_if_radiative_eV": 1.25, "emission_width_at_300_K_eV": 0.12}}}}, "agreement": "The functionals r²SCAN+rVV10, HSE06 and DD-RSH-CAM agree that this defect can turn negative (an acceptor level), and that it is stable at a charge of 0, −1, −2 and −3. A level counts here however deep it is, and needn't dope the crystal. Of the levels that can be compared, (0/−1) differs most: r²SCAN+rVV10, HSE06 and DD-RSH-CAM put it 25%, 16% and 20% of the way up their gaps, and differ by 9% of the gap. These results aren't independent: the hybrids start from r²SCAN+rVV10's structures and spins, or from each other's, and try no other charge, and r²SCAN+rVV10 takes HSE06's band edges.", "formation_energy_from_the_elements_in_mid_gap": {"about": "The guest comes from its element at 0 K, and any atom that it replaces returns to its own, so no compound limits their chemical potentials. The Fermi level is in the middle of HSE06's gap, and each method has its own lowest charge there. The elements have r²SCAN's structures and magnetic orders in each method, but for weak moments and moves worth under 0.05 eV, and any change that r²SCAN found in a larger supercell is added in each. Unless it's noted otherwise, the r²SCAN and rev-vdW-DF2 values are VASP's, shifted by our DFT code's difference from it on single points in r²SCAN. The HSE06 value comes from the same code and supercells as its levels, with no dispersion forces. The rev-vdW-DF2 value comes from single points in VASP on r²SCAN's structures and spins, at each charge within 0.5 eV of the lowest in r²SCAN. HSE06's and rev-vdW-DF2's formation energies haven't been checked against measurements. HSE06's value rests on elemental W, and a hybrid is poorly suited to a metal with partly filled d bands.", "r²SCAN+rVV10": {"program": "VASP, shifted towards our DFT code", "charge": -1, "energy_eV": 5.01}, "HSE06": {"program": "our DFT code", "charge": -1, "energy_eV": 5.11, "by_charge_with_fermi_level_at_valence_band_top_eV": {"0": 5.65, "−1": 5.9, "−2": 6.76, "−3": 8.16}}, "rev-vdW-DF2": {"program": "VASP, shifted towards our DFT code", "charge": -1, "energy_eV": 4.8}, "agreement": {"on_the_sign": "they agree", "spread_eV": 0.31, "spread_as_percent_of_the_mean_size": 6}}, "explaining_quantities": {"about": "These are for the first supercell, and the charges that came out stable, except those whose energy is only an estimate. Each functional relaxes from the last one's structure, and stops once it's predicted to gain under 8 meV more (16 in r²SCAN, after its first step), so distances may be a few hundredths of an Å off its own minimum, or still the last one's. One k-point can split bonds that should be equal, by as much as 6% for a soft centre in a narrow gap, and so a splitting of that size doesn't show a real distortion. A guest's move off its site may be false too. Orbitals are Kohn–Sham ones at the supercell's one k-point, which misses the band edges, and count from that functional's own valence-band top with no correction for the cell's charge, so they aren't transition levels. The nearest atoms needn't all be bonded.", "host_band_edges_on_r²SCAN+rVV10's_structure_with_the_mean_potentials_aligned": {"r²SCAN+rVV10": {"valence_band_top_eV": 0.0, "conduction_band_bottom_eV": 1.15}, "HSE06": {"valence_band_top_eV": -0.25, "conduction_band_bottom_eV": 1.33}}, "host_static_permittivity_in_r²SCAN_principal_values": [5.4, 13.3, 13.3], "r²SCAN+rVV10": {"moments_and_shares": "within VASP's atomic spheres", "nearest_atoms_of_the_replaced_atom_Å": {"S": [2.4, 2.4, 2.41, 2.41, 2.41, 2.41]}, "by_charge": {"0": {"no_atom_moved_in_this_functional": true, "nearest_atoms_Å": {"S": [1.9, 1.94, 1.95, 1.95], "W": [3.05, 3.05]}, "guest_off_its_site_Å": 0.88, "largest_move_of_a_host_atom_Å": 0.96, "the_cell's_moment_μB": 1, "moment_on_the_guest_μB": 0.0, "highest_filled_orbital": {"eV": -0.21, "percent_on_the_guest": 0}, "lowest_empty_orbital": {"eV": 0.11, "percent_on_the_guest": 0}}, "-1": {"is_settled": false, "no_atom_moved_in_this_functional": true, "nearest_atoms_Å": {"S": [1.9, 1.93, 1.94, 1.94], "W": [3.06, 3.06]}, "guest_off_its_site_Å": 0.87, "largest_move_of_a_host_atom_Å": 1.02, "the_cell's_moment_μB": 0, "highest_filled_orbital": {"eV": 0.31, "percent_on_the_guest": 1}, "lowest_empty_orbital": {"eV": 0.71, "percent_on_the_guest": 1}}, "-2": {"no_atom_moved_in_this_functional": true, "nearest_atoms_Å": {"S": [1.89, 1.94, 1.94, 1.96], "W": [3.03, 3.03]}, "guest_off_its_site_Å": 0.82, "largest_move_of_a_host_atom_Å": 0.88, "the_cell's_moment_μB": 1, "moment_on_the_guest_μB": 0.01, "highest_filled_orbital": {"eV": 0.77, "percent_on_the_guest": 1}, "lowest_empty_orbital": {"eV": 1.12, "percent_on_the_guest": 1}}, "-3": {"no_atom_moved_in_this_functional": true, "nearest_atoms_Å": {"S": [1.89, 1.94, 1.94, 1.96], "W": [3.01, 3.01]}, "guest_off_its_site_Å": 0.79, "largest_move_of_a_host_atom_Å": 0.8, "the_cell's_moment_μB": 0, "highest_filled_orbital": {"eV": 1.08, "percent_on_the_guest": 1}, "lowest_empty_orbital": {"eV": 1.43, "percent_on_the_guest": 0}}}}, "HSE06": {"moments_and_shares": "Hirshfeld's and Voronoi's, in our DFT code", "nearest_atoms_of_the_replaced_atom_Å": {"S": [2.39, 2.39, 2.4, 2.4, 2.4, 2.4]}, "by_charge": {"0": {"nearest_atoms_Å": {"S": [1.89, 1.93, 1.94, 1.94], "W": [3.05, 3.05]}, "guest_off_its_site_Å": 0.89, "largest_move_of_a_host_atom_Å": 0.96, "the_cell's_moment_μB": 1, "moment_on_the_guest_μB": 0.01, "highest_filled_orbital": {"eV": -0.34, "percent_on_the_guest": 1}, "lowest_empty_orbital": {"eV": 0.45, "percent_on_the_guest": 2}}, "-1": {"nearest_atoms_Å": {"S": [1.89, 1.93, 1.93, 1.93], "W": [3.05, 3.05]}, "guest_off_its_site_Å": 0.87, "largest_move_of_a_host_atom_Å": 1.02, "the_cell's_moment_μB": 0, "highest_filled_orbital": {"eV": 0.22, "percent_on_the_guest": 2}, "lowest_empty_orbital": {"eV": 1.09, "percent_on_the_guest": 1}}, "-2": {"no_atom_moved_in_this_functional": true, "nearest_atoms_Å": {"S": [1.89, 1.93, 1.93, 1.95], "W": [3.03, 3.03]}, "guest_off_its_site_Å": 0.82, "largest_move_of_a_host_atom_Å": 0.88, "the_cell's_moment_μB": 1, "moment_on_the_guest_μB": 0.01, "highest_filled_orbital": {"eV": 0.76, "percent_on_the_guest": 1}, "lowest_empty_orbital": {"eV": 1.57, "percent_on_the_guest": 1}}, "-3": {"nearest_atoms_Å": {"S": [1.89, 1.93, 1.93, 1.96], "W": [3.01, 3.01]}, "guest_off_its_site_Å": 0.79, "largest_move_of_a_host_atom_Å": 0.79, "the_cell's_moment_μB": 0, "highest_filled_orbital": {"eV": 1.19, "percent_on_the_guest": 2}, "lowest_empty_orbital": {"eV": 1.78, "percent_on_the_guest": 0}}}}, "DD-RSH-CAM": {"moments_and_shares": "Hirshfeld's and Voronoi's, in our DFT code", "nearest_atoms_of_the_replaced_atom_Å": {"S": [2.39, 2.39, 2.4, 2.4, 2.4, 2.4]}, "by_charge": {"0": {"nearest_atoms_Å": {"S": [1.89, 1.93, 1.94, 1.94], "W": [3.05, 3.05]}, "guest_off_its_site_Å": 0.89, "largest_move_of_a_host_atom_Å": 0.97, "the_cell's_moment_μB": 1, "moment_on_the_guest_μB": 0.01, "highest_filled_orbital": {"eV": -0.29, "percent_on_the_guest": 2}, "lowest_empty_orbital": {"eV": 0.52, "percent_on_the_guest": 2}}, "-1": {"nearest_atoms_Å": {"S": [1.89, 1.93, 1.93, 1.93], "W": [3.06, 3.06]}, "guest_off_its_site_Å": 0.88, "largest_move_of_a_host_atom_Å": 1.02, "the_cell's_moment_μB": 0, "highest_filled_orbital": {"eV": 0.26, "percent_on_the_guest": 2}, "lowest_empty_orbital": {"eV": 1.14, "percent_on_the_guest": 1}}, "-2": {"nearest_atoms_Å": {"S": [1.89, 1.93, 1.93, 1.95], "W": [3.03, 3.03]}, "guest_off_its_site_Å": 0.83, "largest_move_of_a_host_atom_Å": 0.88, "the_cell's_moment_μB": 1, "moment_on_the_guest_μB": 0.01, "highest_filled_orbital": {"eV": 0.76, "percent_on_the_guest": 1}, "lowest_empty_orbital": {"eV": 1.6, "percent_on_the_guest": 1}}, "-3": {"nearest_atoms_Å": {"S": [1.89, 1.93, 1.93, 1.95], "W": [3.01, 3.01]}, "guest_off_its_site_Å": 0.8, "largest_move_of_a_host_atom_Å": 0.8, "the_cell's_moment_μB": 0, "highest_filled_orbital": {"eV": 1.15, "percent_on_the_guest": 2}, "lowest_empty_orbital": {"eV": 1.86, "percent_on_the_guest": 0}}}}}, "structure": {"host": {"relaxed_in": "r²SCAN+rVV10", "relaxed_by": "our DFT code", "cell": {"a": 3.17, "c": 12.494}, "sites": [["W", "2c", "1/3", "2/3", 0.25], ["S", "4f", "1/3", "2/3", 0.6249]], "starting_structure": "a measured one from the Crystallography Open Database"}, "defect_in_r²SCAN+rVV10": {"supercell_vectors_Å": [[9.511, 0.0, 0.0], [4.756, 8.237, 0.0], [0.0, 0.0, 12.494]], "the_16_nearest_atoms_from_the_guest_by_charge_Å": {"0": [["S", -1.44, -0.83, 0.93], ["S", 1.68, -0.79, 0.55], ["S", -0.75, -0.42, -1.75], ["S", 0.15, 1.86, 0.55], ["W", -1.32, -2.62, -0.81], ["W", -2.94, 0.18, -0.81], ["S", 1.87, -0.86, -2.49], ["S", 0.18, 2.08, -2.5], ["W", 1.81, -2.68, -0.94], ["W", -1.41, 2.92, -0.94], ["W", 3.38, 0.08, -0.99], ["W", 1.76, 2.9, -0.99], ["S", 0.24, -3.58, 0.67], ["S", -2.99, 2.01, 0.67], ["S", 0.23, 0.14, 3.85], ["S", 3.31, 1.93, 0.56]], "-1, not settled": [["S", -1.43, -0.83, 0.92], ["S", 1.66, -0.82, 0.56], ["S", 0.12, 1.85, 0.56], ["S", -0.75, -0.43, -1.74], ["W", -1.33, -2.63, -0.81], ["W", -2.94, 0.17, -0.81], ["S", 1.84, -0.89, -2.48], ["S", 0.15, 2.05, -2.48], ["W", 1.76, -2.71, -0.92], ["W", -1.46, 2.89, -0.92], ["W", 3.36, 0.04, -0.98], ["W", 1.71, 2.89, -0.98], ["S", 0.21, -3.62, 0.68], ["S", -3.03, 2.0, 0.68], ["S", 3.27, 1.89, 0.56], ["S", 0.19, 0.07, 3.84]], "-2": [["S", -1.4, -0.81, 0.98], ["S", 1.68, -0.77, 0.58], ["S", 0.18, 1.84, 0.59], ["S", -0.79, -0.45, -1.73], ["W", -1.32, -2.63, -0.73], ["W", -2.93, 0.18, -0.73], ["S", 1.91, -0.85, -2.43], ["S", 0.21, 2.09, -2.44], ["W", 1.82, -2.67, -0.86], ["W", -1.4, 2.92, -0.86], ["W", 1.78, 2.92, -0.89], ["W", 3.42, 0.09, -0.89], ["S", 0.27, -3.58, 0.75], ["S", -2.96, 2.03, 0.75], ["S", 3.34, 1.93, 0.66], ["S", 0.25, 0.15, 3.91]], "-3": [["S", -1.38, -0.8, 1.02], ["S", 0.22, 1.83, 0.6], ["S", 1.69, -0.73, 0.6], ["S", -0.81, -0.47, -1.72], ["W", -1.32, -2.62, -0.67], ["W", -2.93, 0.18, -0.67], ["S", 1.94, -0.82, -2.4], ["S", 0.25, 2.1, -2.41], ["W", -1.35, 2.94, -0.83], ["W", 1.87, -2.65, -0.82], ["W", 1.84, 2.94, -0.83], ["W", 3.47, 0.13, -0.83], ["S", -2.91, 2.05, 0.79], ["S", 0.31, -3.54, 0.79], ["S", 0.28, 0.16, 3.97], ["S", 3.4, 1.97, 0.74]]}}}, "notes": {"on all the methods": ["Charges from +1 to −3 were calculated, in a supercell of 54 atoms whose images lie 9.5 Å apart. There, at one mean-value k-point, away from Γ, VASP relaxed 92 defect structures with PBEsol, and then, with r²SCAN+rVV10, the best at each charge that the defect held. A relaxation stops, often at its first step in the second functional, once it is predicted to gain under 4 meV more in the first or 8 meV in the second (16 after its first step), and that gain is counted. One that runs out of steps may have up to 50 meV left. The size correction (after Kumagai and Oba) uses a static permittivity of 5.4 to 13.3 by axis. That correction takes the crystal as uniform, and served for the search's comparisons of sites, structures and spins in PBEsol and r²SCAN+rVV10, and for relaxation energies. For the formation energies and levels it was then replaced, in each functional and supercell, by a like correction for a Gaussian charge in a stack of dielectric slabs, one for each layer, with 0.8 Å of vacuum between them and the same overall permittivities. That includes a dipole across the nearest gap between layers, whose size was matched to the far atoms' potentials. None of the tests against measurements used the slabs. Of the structures in PBEsol, 60 began from random distortions, at charges of +1, 0, −1, −2 and −3. Where PBEsol left other forms near the best there, the lowest few were relaxed in r²SCAN+rVV10 too. That stage, with its finds carried to nearby charges, lowered the first supercell's own state by 0.29 eV at −1.", "Only the nearest neighbours are listed, so longer bonds may be left out.", "Every value leaves out spin–orbit coupling, which in r²SCAN+rVV10 narrows the host's gap by 0.05 eV (4%).", "The host was relaxed with its symmetry kept. On a coarser k-mesh that both codes took, VASP's gap with the supercell's PAW files differs from our DFT code's in HSE06 by +0.033 eV (+2.1%), and in DD-RSH-CAM by +0.042 eV (+2.6%). The conduction-band bottom is set by our DFT code's gap, so depths below it from VASP's cells would change by as much against VASP's own.", "DD-RSH-CAM's share of exact exchange comes from the electronic permittivity in r²SCAN, and wasn't made self-consistent. Fitted to the screening in the random-phase approximation on r²SCAN's bands, its inverse range is 1.40 Å⁻¹.", "The search can still miss a lower structure. In 91 settled defects of a random sample, twelve further random starting structures at each charge that they held lowered the least energy at some Fermi level by over 0.1 eV in 11, in r²SCAN's first supercell. The median of those falls was 0.4 eV (17% of the gap), and the largest 1.9 eV. Counting unstable charges too, 27 of 424 states fell by over 0.1 eV. This record's values include no such further random structures.", "At a charge of −1, the stage with random starts replaced the search's earlier state, for a gain of under 0.5 eV. That earlier state didn't go on to any larger supercell or hybrid, where it could be the lower. ", "To scale any error here, 0.1 eV is 6.3% of this crystal's gap in HSE06. The tests and other runs of ours that the methods' notes cite mostly used earlier builds of the programs."], "on r²SCAN+rVV10": ["Aligned by the mean electrostatic potential, HSE06's valence-band top lies 0.25 eV below r²SCAN+rVV10's, and its conduction-band bottom 0.19 eV above r²SCAN+rVV10's, whose gap is 1.15 eV with the supercell's settings. Unless it is said below, a deep level stays put while those edges move, so its depth changes by that edge's shift.", "With r²SCAN+rVV10, VASP also relaxed the states that are stable or nearly so in a larger supercell, of 114 atoms whose images lie 13.8 Å apart, and corrected them likewise. That changed their energies by +0.11 eV at 0, +0.05 eV at −1, −0.01 eV at −2 and −0.10 eV at −3. In that cell they and the perfect crystal were last relaxed with four k-points in place of one, which by itself changed their energies by up to 0.04 eV. One more state was run in that cell, but at a charge of +1, a filled level lies too near an empty one there to be sure that it holds its electrons, so its energy is less sure. The results include those changes, while the structures and the relaxation that follows a capture are the first cell's. Any other charge takes the change of the nearest one that was repeated. Counting from the valence-band top, the first cell alone gave (0/−1) at 0.45 eV; (−1/−2) at 1.05 eV.", "No positive state was found to be stable in the gap (though the crossing (+1/0) lies only 0.07 eV inside the valence band).", "At a charge of −1, it has 4 S at 1.90 to 1.94 Å, where W had 6 S at 2.41 Å (of which 2 S are now 3.22 Å away), and lies 0.9 Å off the site, and one S atom has moved 1.0 Å towards the defect's site. At a charge of 0, with one unpaired electron and 76% of the atoms' spin on four W, it has 4 S at 1.90 to 1.95 Å, where W had 6 S at 2.41 Å (of which 2 S are now 3.24 Å away), and lies 0.9 Å off the site, and one S atom has moved 1.0 Å towards the defect's site. At a charge of −2, with one unpaired electron and 48% of the atoms' spin on two W, it has 4 S at 1.89 to 1.96 Å, where W had 6 S at 2.41 Å (of which 2 S are now 3.21 Å away), and lies 0.8 Å off the site, and one S atom has moved 0.9 Å towards the defect's site. At a charge of −3, it has 4 S at 1.89 to 1.96 Å, where W had 6 S at 2.41 Å (of which 2 S are now 3.20 Å away), and lies 0.8 Å off the site, and one S atom has moved 0.8 Å towards the defect's site.", "At a charge of 0 the defect can capture an electron from the conduction-band bottom, which frees 1.18 eV. The atoms then move, by 2.0 amu^½ Å in mass-weighted distance, and give 0.04 eV to phonons, so the emission peaks at 1.14 eV. They relax too little within the cell for the phonons' energy to be told from noise, but by a classical estimate the band is 0.11 eV wide at half its height at 300 K. As it came, that energy is 29 meV, for a Huang–Rhys factor of 1.3, which is only for information. The two states' parabolas cross 8.4 eV up, which is the classical barrier to capture without light. Any error in HSE06's gap passes into these energies. With so little relaxation the barrier can't be told from noise either. In our tests of an earlier version of this method in GaN, emission peaks were 0.15 to 0.9 eV too low, or 4 to 26% of its gap.", "Each layer's mean position in its plane was held, since in a supercell one defect can make whole layers slide, as it couldn't in a large crystal. The spin isn't settled, since in the first supercell, with two unpaired electrons the charge of −1 lies only about 0.10 eV higher than with none. That near the conduction-band bottom, and at so high a charge, (−2/−3) may not lie in the gap at all, given the error of the correction for the cell's size.", "These further numbers aren't settled. At a charge of −2 the search for a trapped hole found one that is bound by 1.17 eV, but only 20% of it lies on its leading atom. The distortion that traps the hole costs 0.02 eV, so that its light would peak at 0.39 eV.", "The level (−2/−3) lies inside r²SCAN's own conduction band, and would leave the gap if it moved with that edge to HSE06's.", "The chemical potentials rest on energies at 0 K in r²SCAN+rVV10, by our DFT code, of the elements, the host and any competing phases, each relaxed within its symmetry and searched for lower magnetic states in small cells. Those phases were picked from lists of known and predicted crystals by earlier calculations and learned potentials' estimates, so one may have been missed. Unmeasured cells that seem to be only the host with a little of the guest weren't counted.", "The formation energy depends only on the difference between the two chemical potentials, and other pairs may give the same."], "on HSE06": ["Our DFT code then relaxed the perfect cell and seven of the defect's structures in HSE06, on the same lattice but without dispersion forces. The perfect cell's atoms moved by up to 0.01 Å, which gained 0.04 eV, and the defect's structures were given the same moves beforehand. The valence-band top and the gap of 1.59 eV are HSE06's by our DFT code for the crystal's own cell, whose atoms were relaxed likewise, but on a k-mesh and with its symmetry kept. That widened the gap by 0.01 eV.", "At each structure's end our DFT code searched for a lower electronic state, with the net spin free. The atoms were held in that search, so it can miss a state that is lower only once they have moved. For the states that count it found none more than 0.03 eV lower.", "With r²SCAN+rVV10, VASP also relaxed the states that are stable or nearly so in a larger supercell, of 114 atoms whose images lie 13.8 Å apart, and corrected them likewise. That changed their energies by +0.11 eV at 0, +0.05 eV at −1, −0.01 eV at −2 and −0.10 eV at −3. In that cell they and the perfect crystal were last relaxed with four k-points in place of one, which by itself changed their energies by up to 0.04 eV. One more state was run in that cell, but at a charge of +1, a filled level lies too near an empty one there to be sure that it holds its electrons, so its energy is less sure. HSE06 wasn't run in that cell, and its energies at those charges are given the same changes. Any other charge takes the change of the nearest one that was repeated.", "As the Fermi level rises through the gap, the defect's charge goes from 0 to −1, then −2, then −3. (0/−1) lies 0.25 eV above the valence-band top and 1.34 eV below the conduction-band bottom. (−1/−2) lies 0.86 eV above the valence-band top and 0.73 eV below the conduction-band bottom. (−2/−3) lies 1.40 eV above the valence-band top and 0.19 eV below the conduction-band bottom. No positive state was found to be stable in the gap (though the crossing (+1/0) lies only 0.23 eV inside the valence band).", "Counting from the valence-band top, the study from r²SCAN+rVV10's energies, in HSE06's gap of 1.58 eV on r²SCAN's structure, has (0/−1) at 0.40 eV; (−1/−2) at 0.99 eV; (−2/−3) at 1.51 eV.", "At a charge of −1, it has 4 S at 1.89 to 1.93 Å, where W had 6 S at 2.40 Å (of which 2 S are now 3.21 Å away), and lies 0.9 Å off the site, and one S atom has moved 1.0 Å towards the defect's site. At a charge of 0, with one unpaired electron and 66% of the atoms' spin on four W, it has 4 S at 1.89 to 1.94 Å, where W had 6 S at 2.40 Å (of which 2 S are now 3.24 Å away), and lies 0.9 Å off the site, and one S atom has moved 1.0 Å towards the defect's site. At a charge of −2, with one unpaired electron and 60% of the atoms' spin on two W and two S, it has 4 S at 1.89 to 1.95 Å, where W had 6 S at 2.40 Å (of which 2 S are now 3.20 Å away), and lies 0.8 Å off the site, and one S atom has moved 0.9 Å towards the defect's site. At a charge of −3, it has 4 S at 1.89 to 1.96 Å, where W had 6 S at 2.40 Å (of which 2 S are now 3.20 Å away), and lies 0.8 Å off the site, and one S atom has moved 0.8 Å towards the defect's site.", "The defect's own relaxation in HSE06 gained 0.01 eV at +1, 0.01 eV at 0, 0.01 eV at −1, 0.00 eV at −2 and 0.01 eV at −3.", "At a charge of 0 the defect can capture an electron from the conduction-band bottom, which frees 1.34 eV. The atoms then move, by 2.1 amu^½ Å in mass-weighted distance, and give 0.06 eV to phonons, so the emission peaks at 1.28 eV. They relax too little within the cell for the phonons' energy to be told from noise, but by a classical estimate the band is 0.13 eV wide at half its height at 300 K. As it came, that energy is 25 meV, for a Huang–Rhys factor of 2.2, which is only for information. The two states' parabolas cross 7.5 eV up, which is the classical barrier to capture without light. Any error in HSE06's gap passes into these energies. With so little relaxation the barrier can't be told from noise either. This hybrid's light, as it's calculated here, wasn't checked against measurement.", "Each layer's mean position in its plane was held, since in a supercell one defect can make whole layers slide, as it couldn't in a large crystal. That near the conduction-band bottom, and at so high a charge, (−2/−3) may not lie in the gap at all, given the error of the correction for the cell's size."], "on DD-RSH-CAM": ["Our DFT code then relaxed the perfect cell and seven of the defect's structures in DD-RSH-CAM, on the same lattice but without dispersion forces. The perfect cell's atoms moved by up to 0.01 Å, which gained 0.03 eV, and the defect's structures were given the same moves beforehand. The valence-band top and the gap of 1.62 eV are DD-RSH-CAM's by our DFT code for the crystal's own cell, whose atoms were relaxed likewise, but on a k-mesh and with its symmetry kept. That widened the gap by 0.01 eV. DD-RSH-CAM's share of exact exchange falls from 100% at short range to 9% at long range, which is the inverse of the crystal's electronic permittivity, and is half way between at 0.3 Å. Where a band edge is made of d levels whose shell isn't full, DD-RSH-CAM's gap can be far too wide: by 1 to 3 eV in the monoxides from MnO to NiO (Liu et al., 2020, J. Phys.: Condens. Matter 32, 015502). In our tests it is 0.7 eV too wide in TiO₂, whose shell is empty, and in LiCoO₂, whose cobalt has no moment, it is 6.5 eV where HSE06 gives 4.2.", "At each structure's end our DFT code searched for a lower electronic state, with the net spin free. The atoms were held in that search, so it can miss a state that is lower only once they have moved. For the states that count it found none more than 0.03 eV lower.", "With r²SCAN+rVV10, VASP also relaxed the states that are stable or nearly so in a larger supercell, of 114 atoms whose images lie 13.8 Å apart, and corrected them likewise. That changed their energies by +0.11 eV at 0, +0.05 eV at −1, −0.01 eV at −2 and −0.10 eV at −3. In that cell they and the perfect crystal were last relaxed with four k-points in place of one, which by itself changed their energies by up to 0.04 eV. One more state was run in that cell, but at a charge of +1, a filled level lies too near an empty one there to be sure that it holds its electrons, so its energy is less sure. DD-RSH-CAM wasn't run in that cell, and its energies at those charges are given the same changes. Any other charge takes the change of the nearest one that was repeated.", "As the Fermi level rises through the gap, the defect's charge goes from 0 to −1, then −2, then −3. (0/−1) lies 0.32 eV above the valence-band top and 1.30 eV below the conduction-band bottom. (−1/−2) lies 0.91 eV above the valence-band top and 0.71 eV below the conduction-band bottom. (−2/−3) lies 1.44 eV above the valence-band top and 0.18 eV below the conduction-band bottom. No positive state was found to be stable in the gap (though the crossing (+1/0) lies only 0.16 eV inside the valence band).", "Counting from the valence-band top, the study from r²SCAN+rVV10's energies, in HSE06's gap of 1.6 eV, has (0/−1) at 0.40 eV; (−1/−2) at 0.99 eV; (−2/−3) at 1.51 eV. That puts (0/−1) 1.18 eV, (−1/−2) 0.59 eV and (−2/−3) 0.07 eV below HSE06's conduction-band bottom.", "At a charge of −1, it has 4 S at 1.89 to 1.93 Å, where W had 6 S at 2.40 Å (of which 2 S are now 3.21 Å away), and lies 0.9 Å off the site, and one S atom has moved 1.0 Å towards the defect's site. At a charge of 0, with one unpaired electron and 66% of the atoms' spin on four W, it has 4 S at 1.89 to 1.94 Å, where W had 6 S at 2.40 Å (of which 2 S are now 3.24 Å away), and lies 0.9 Å off the site, and one S atom has moved 1.0 Å towards the defect's site. At a charge of −2, with one unpaired electron and 60% of the atoms' spin on two W and two S, it has 4 S at 1.89 to 1.95 Å, where W had 6 S at 2.40 Å (of which 2 S are now 3.21 Å away), and lies 0.8 Å off the site, and one S atom has moved 0.9 Å towards the defect's site. At a charge of −3, it has 4 S at 1.89 to 1.95 Å, where W had 6 S at 2.40 Å (of which 2 S are now 3.20 Å away), and lies 0.8 Å off the site, and one S atom has moved 0.8 Å towards the defect's site.", "The defect's own relaxation in DD-RSH-CAM gained 0.01 eV at +1, 0.01 eV at 0, 0.01 eV at −1, 0.01 eV at −2 and 0.01 eV at −3.", "At a charge of 0 the defect can capture an electron from the conduction-band bottom, which frees 1.30 eV. The atoms then move, by 2.1 amu^½ Å in mass-weighted distance, and give 0.05 eV to phonons, so the emission peaks at 1.25 eV. They relax too little within the cell for the phonons' energy to be told from noise, but by a classical estimate the band is 0.12 eV wide at half its height at 300 K. As it came, that energy is 26 meV, for a Huang–Rhys factor of 1.9, which is only for information. The two states' parabolas cross 8.1 eV up, which is the classical barrier to capture without light. Any error in DD-RSH-CAM's gap passes into these energies. With so little relaxation the barrier can't be told from noise either. This hybrid's light, as it's calculated here, wasn't checked against measurement.", "Each layer's mean position in its plane was held, since in a supercell one defect can make whole layers slide, as it couldn't in a large crystal. That near the conduction-band bottom, and at so high a charge, (−2/−3) may not lie in the gap at all, given the error of the correction for the cell's size."]}, "run_times": ["HSE06 single point, with a search for lower states, in our DFT code, 2 runs (54 atoms): 9 to 13 s each on one H200.", "HSE06 relaxation, with a search for lower states, in our DFT code, 8 runs (54 atoms): 10 to 43 s each on one H200.", "HSE06 band edges of the host in our DFT code (6 atoms): 5 s on 16 vCPUs (AMD EPYC).", "HSE06 relaxation of the host's own cell in our DFT code (6 atoms): 15 s on 8 vCPUs (AMD EPYC).", "HSE06 band edges of the host in our DFT code (6 atoms): 19 s on 8 vCPUs (AMD EPYC).", "DD-RSH-CAM single point, with a search for lower states, in our DFT code, 2 runs (54 atoms): 15 to 27 s each on one H200.", "DD-RSH-CAM relaxation, with a search for lower states, in our DFT code, 8 runs (54 atoms): 14 to 49 s each on one H200.", "DD-RSH-CAM band edges of the host in our DFT code (6 atoms): 8 s on 16 vCPUs (AMD EPYC).", "DD-RSH-CAM relaxation of the host's own cell in our DFT code (6 atoms): 13 s on 8 vCPUs (AMD EPYC).", "DD-RSH-CAM band edges of the host in our DFT code (6 atoms): 12 s on 8 vCPUs (AMD EPYC).", "HSE06 single point of a reference in our DFT code, 2 runs (1 to 12 atoms): 13 to 14 s each on 8 vCPUs (AMD EPYC).", "r²SCAN+rVV10 single point, with a search for lower states, in our DFT code, 5 runs (54 atoms): 26 to 155 s each on 8 vCPUs (AMD EPYC, Intel Xeon).", "r²SCAN+rVV10 single point of a reference in our DFT code, 2 runs (1 to 12 atoms): 3 to 5 s each on 8 vCPUs (AMD EPYC, Intel Xeon).", "G₀W₀ of the host in our DFT code (6 atoms): 26 s on 16 vCPUs (Intel Xeon).", "G₀W₀ of a doped supercell in our DFT code, 2 runs (54 atoms): 83 to 84 s each on 16 vCPUs (AMD EPYC 9755, Intel Xeon)."]}